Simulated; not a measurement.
{"formula": "MnCu5Ge2", "space_group": "P4/mmm", "property": "magnetic moments under pressure", "method": {"name": "r²SCAN, from cells of slightly less and more volume with the shape and atoms relaxed, at 0 K", "program": "dft", "known_error": "In our tests of r²SCAN on three strongly magnetic metals, the net moment's fall with pressure was within 12% of the measured one in two of them, but three times too small in YFe₂, and in 29 crystals whose d ln m/d ln V was 1 or more, another meta-GGA found no magnetic order in half, and typically differed by a factor of two in the rest."}, "notes": ["The remaining notes are on the crystal's structure and ground state.", "r²SCAN can give a metal moments that are too large, or that the real one lacks, and can choose the wrong order."], "caution": "The crystal's structure or ground state is in some doubt; see the notes after the results.", "structure": {"cell": {"a": 3.697, "c": 7.464}, "sites": [["Mn", "1a", 0, 0, 0], ["Cu", "1d", 0.5, 0.5, 0.5], ["Cu", "4i", 0, 0.5, 0.2577], ["Ge", "1b", 0, 0, 0.5], ["Ge", "1c", 0.5, 0.5, 0]], "relaxed_in": "r²SCAN", "starting_structure": "a calculated one from the Open Quantum Materials Database"}, "values": {"log_moment_slope_with_log_volume": 0.62, "hydrostatic_bulk_modulus_GPa": 128}, "ground_state": {"method": "r²SCAN", "program": "dft", "energy_above_hull_meV_per_atom": 57, "magnetic_order": "antiferromagnetic"}, "notes_on_the_results": {"notes": ["With 2% less and more volume (steps of 0.02 in ln V), and the shape and atoms relaxed, in the same magnetic order, the pressure changes by +2.68 and −2.43 GPa, which is a bulk modulus of 128 GPa. Each 1% of volume changes a by 0.35% and c by 0.30%.", "The integral of the spin density's size, which is 0.54 μB per atom, changes by −1.29% when squeezed and by +1.21% when stretched, so d ln m/d ln V is 0.62.", "The remaining notes are on the crystal's structure and ground state.", "The crystal's relaxation moved far from the starting structure.", "In its magnetic order, a distortion shifts atoms by up to 0.02 Å, which is averaged out in the structure that is given."]}, "run_times": {"this_property": ["r²SCAN relaxation in a fixed cell, 5 runs (32 atoms, 242 k-points, spin-polarised): from 1.8 min (1 step) to 3.5 min (3 steps) on 16 vCPUs (Intel Xeon), summing to 12 min."]}}